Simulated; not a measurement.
{"material": "amorphous Al₆₅Ti₁₉Sr₁₆ oxide", "nominal_atomic_percent": {"Al": 25.84, "O": 60.24, "Sr": 6.36, "Ti": 7.55}, "how_its_cells_were_made": "The learned potential PET-MAD-S 1.6 cooled 6 melts of about 101 atoms (starting temperature 3100 to 3500 K) at 68 to 76 K/ps, with its pressure corrected to DFT's, to 45% of their starting temperature, and then to 300 K in a few ps. VASP, in r²SCAN+rVV10 without spin, then relaxed each glass's atoms and volume at 0 K. Springs kept the hot anions from pairing. So fast a quench leaves more disorder than a real glass has, and the composition may really crystallise or unmix.", "cell": "Number 6 of 6. One cell's values scatter about the glass's.", "atoms_in_the_cell": {"Al": 26, "O": 61, "Sr": 6, "Ti": 8}, "structure": {"method": "A learned potential's quench, last relaxed in r²SCAN+rVV10 by our DFT code.", "cubic_cell_side_angstrom": 10.657, "positions_angstrom": {"Al": [[9.9, 8.8, 9.63], [5.29, 5.28, 9.73], [4.8, 3.57, 5.64], [6.06, 2.5, 8.39], [5.93, 6.63, 1.41], [3.76, 0.27, 9.16], [2.3, 9.15, 3.09], [9.08, 2.77, 7.76], [1.1, 4.37, 2.06], [4.16, 1.05, 6.15], [7.55, 7.21, 7.54], [6.24, 4.12, 3.22], [7.59, 5.04, 5.88], [4.64, 6.26, 6.91], [0.62, 7.25, 1.33], [8.35, 8.35, 1.94], [4.14, 4.75, 1.53], [10.34, 5.27, 4.99], [0.74, 0.5, 8.04], [6.89, 8.6, 9.98], [4.84, 9.72, 1.23], [7.36, 0.45, 2.62], [10.17, 6.44, 7.59], [3.37, 2.43, 3.05], [10.65, 4.67, 10.1], [7.79, 4.28, 10.3]], "O": [[2.05, 7.64, 2.2], [2.79, 4.24, 2.59], [7.49, 8.69, 6.53], [4.23, 2.29, 4.62], [3.25, 1.7, 1.35], [8.49, 3.39, 6.19], [0.85, 4.08, 5.62], [8.5, 8.83, 0.19], [8.67, 5.6, 4.56], [0.57, 8.1, 10.46], [6.95, 10.04, 9.02], [7.48, 6.84, 2.31], [2.42, 1.85, 6.44], [6.33, 6.28, 6.42], [1.22, 3.35, 9.98], [10.61, 1.97, 7.33], [3.88, 7.74, 6.36], [10.03, 1.8, 4.34], [9.85, 7.51, 2.32], [7.83, 4.11, 2.59], [1.78, 1.95, 3.75], [6.52, 7.26, 8.96], [9.31, 7.81, 8.31], [1.14, 9.89, 6.87], [1.93, 8.49, 4.71], [0.13, 5.18, 3.27], [9.2, 3.61, 9.31], [3.85, 4.97, 5.96], [5.25, 5.58, 2.76], [3.63, 10.37, 5.05], [0.82, 10.18, 3.09], [8.96, 0.85, 2.06], [4.9, 2.59, 7.08], [6.64, 5.48, 0.26], [4.33, 6.26, 0.54], [3.79, 10.42, 7.52], [7.09, 1.56, 3.92], [7.63, 9.44, 3.11], [8.58, 5.74, 7.22], [6.0, 8.38, 0.87], [5.94, 0.32, 6.24], [0.53, 5.57, 8.66], [5.06, 3.12, 2.35], [5.99, 0.47, 1.44], [4.42, 3.84, 10.65], [7.63, 1.73, 8.09], [8.71, 0.31, 6.03], [4.11, 5.79, 8.51], [10.11, 10.39, 8.96], [6.47, 4.16, 8.83], [0.2, 6.65, 5.96], [6.32, 4.1, 4.96], [1.04, 5.56, 0.76], [4.01, 9.38, 2.69], [5.0, 1.52, 9.51], [7.0, 2.74, 0.31], [0.52, 0.58, 0.72], [9.23, 5.06, 0.61], [3.92, 9.73, 10.39], [0.54, 2.79, 1.69], [2.1, 0.97, 9.2]], "Sr": [[10.14, 9.01, 5.13], [5.72, 8.91, 4.74], [8.64, 0.95, 10.36], [2.53, 6.24, 4.37], [2.84, 7.52, 9.88], [2.37, 3.92, 7.93]], "Ti": [[5.32, 2.23, 0.62], [1.03, 2.28, 5.41], [1.68, 1.85, 0.26], [0.09, 1.09, 2.54], [2.78, 9.29, 6.18], [8.39, 1.81, 5.1], [8.85, 5.54, 2.49], [7.3, 10.41, 7.22]]}}, "density": {"method": "The volume that VASP's r²SCAN+rVV10 gave after the learned potential's quench.", "known_error": "It was 4% from the measured density (root mean square) in 45 oxide glasses and dense films.", "g_per_cm3": 3.55}, "thermal_conductivity": {"method": "Calculated by the harmonic theory of Allen and Feldman, in r²SCAN+rVV10 without spin, by our plane-wave PAW DFT code. That relaxed the cell's atoms again at its volume, to 0.003 eV/Å, and found its force constants by perturbation theory, at 500 eV and Γ. They were interpolated to 4×4×4 wavevectors, with the long-ranged forces of the Born charges. A mode's diffusivity sums its couplings to the others by the heat flux, and we gave that sum's delta function a Gaussian's standard deviation of 1.3 meV, which is four spacings of the lower half of the modes. The modes have Bose–Einstein statistics, and the structure is frozen at every temperature. Anharmonicity, the long free paths of sound waves, any electrons' heat and a film's interfaces are left out.", "known_error": "It usually reads low, and it failed its check on films. For about 55 bulk oxide glasses at room temperature, it gave a median 0.8 of the measured value, and 0.65 to 1.1 for eight in ten. About a quarter of those were measured as diffusivities, which we multiplied by our own heat capacities. For 19 oxide and nitride films the median was 0.8 too, but that range was 0.5 to 1.6, and it predicted the changes between one laboratory's films no better than assuming none. In–Zn and In–Ga–Zn oxides read 0.45 to 0.75, and no oxide of Hf or Zr could be checked. Other temperatures are nearly unchecked, and the cold values can be much lower still, as Si₃N₄'s was at 100 K.", "at_300_k_w_per_m_k": 1.11, "along_x_y_and_z_at_300_k_w_per_m_k": [1.11, 1.11, 1.11], "by_temperature_w_per_m_k": {"100 K": 0.467, "150 K": 0.707, "200 K": 0.885, "250 K": 1.02, "300 K": 1.11, "400 K": 1.24, "500 K": 1.31, "600 K": 1.35}}, "dielectric_response": {"method": "Perturbation theory in r²SCAN+rVV10 by our DFT code, on a shifted 2×2×2 mesh, with the ions' part from the harmonic modes at Γ. One soft mode can dominate that part in a cell.", "known_error": "These weren't themselves checked against measurements. In 356 oxide cells both constants were a median 2% above those of a method in VASP, whose static constant erred by about 25% against measured oxides. That one was 1.6 to 1.8 times too high for five of nine films with much La or Zr, and only 0.4 to 0.6 of the four highest measured constants, those of Nb₂O₅, SrTa₂O₆, LaLuO₃ and a bismuth borate.", "electronic_dielectric_constant": 3.26, "static_dielectric_constant": 11.2, "mean_born_charges_e": {"Al": 2.82, "O": -1.99, "Sr": 2.54, "Ti": 4.1}}, "run_times": ["r²SCAN+rVV10 relaxation, perturbation theory with a field and Allen–Feldman sums in our DFT code (101 atoms): 478 s on 16 vCPUs (AMD EPYC)."]}